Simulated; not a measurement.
{"formula": "BaAg10Ga2", "space_group": "Fmmm", "property": "electric field gradients and quadrupole couplings", "method": {"name": "r²SCAN", "program": "dft", "known_error": "In our tests on 74 crystals, 83 quadrupole couplings of various elements lay typically 10% from the measured ones, and within 25% four times in five, though small ones can be far off."}, "caution": "Some of these results are doubtful; see the notes after them.", "structure": {"cell": {"a": 5.406, "b": 13.253, "c": 14.063}, "sites": [["Ba", "4a", 0, 0, 0], ["Ag", "8e", 0.25, 0.25, 0], ["Ag", "16m", 0, 0.1128, 0.3808], ["Ag", "16m", 0, 0.177, 0.1769], ["Ga", "8d", 0.25, 0, 0.25]], "relaxed_in": "r²SCAN", "starting_structure": "a calculated one from the Alexandria database"}, "values": {"sites": null}, "ground_state": {"method": "r²SCAN", "program": "dft", "energy_above_hull_meV_per_atom": 53, "magnetic_order": "none"}, "notes_on_the_results": {"notes": ["The gradients are for atoms at rest. Vzz is the tensor's principal value of largest size, in 10²¹ V/m², and η its asymmetry. C_Q is the size of eQVzz/h, for ⁶⁹Ga, which has spin 3/2 and Q = +171 mb (Stone, IAEA, INDC(NDS)-0833, 2021). A site's number counts its element's sites in the structure's order. None is given as a value, since a gradient at Ga didn't settle.", "The gradient at Ga didn't settle, since its Vzz of about −2.03 changes by 0.76 on a coarser mesh of k-points.", "Vzz at other sites: Ba +1.66 (with η = 0.86, so of unsure sign), Ag1 +10.6, Ag2 −6.22, Ag3 +4.94.", "At another element's site that isn't called unsure, a coarser mesh of k-points may change the gradient by up to a quarter, or by 0.04 × 10²¹ V/m² where it is small."]}, "run_times": {"this_property": ["r²SCAN single point with electric field gradients, 2 runs (13 atoms): 14 s (375 k-points) and 25 s (768 k-points) on 16 vCPUs (AMD EPYC)."]}}